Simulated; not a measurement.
{"formula": "ZrSb2", "space_group": "I4/mcm", "property": "electric field gradients and quadrupole couplings", "method": {"name": "r²SCAN", "program": "dft", "known_error": "In our tests on 74 crystals, 83 quadrupole couplings of various elements lay typically 10% from the measured ones, and within 25% four times in five, though small ones can be far off."}, "notes": ["The gradients are for atoms at rest. Vzz is the tensor's principal value of largest size. A coupling is the size of eQVzz/h, for the isotope's tabulated quadrupole moment Q (Stone, IAEA, INDC(NDS)-0833, 2021).", "Spin–orbit coupling is left out, which can move the gradients at and beside Sb. In our tests it moved some heavy elements' by next to nothing, and Bi's in Bi₂Se₃ by over half."], "caution": "Some of these results are doubtful; see the notes after them.", "values": {"sites": {"Zr": {"Vzz_1e21_V_per_m2": -3.66, "asymmetry": 0.0, "isotope": "91Zr", "quadrupole_coupling_size_MHz": 15.6, "highest_NQR_line_MHz": 4.68}, "Sb": {"Vzz_1e21_V_per_m2": -19.5, "asymmetry": 0.81, "Vzz_axis": "at right angles to c", "isotope": "121Sb", "quadrupole_coupling_size_MHz": 257, "highest_NQR_line_MHz": 70.0}}}, "structure": {"cell": {"a": 6.834, "c": 6.28}, "sites": [["Zr", "4a", 0, 0, 0.25], ["Sb", "8h", 0.1472, 0.6472, 0]], "relaxed_in": "r²SCAN", "starting_structure": "a calculated one from the Alexandria database"}, "ground_state": {"method": "r²SCAN", "program": "dft", "energy_above_hull_meV_per_atom": 32, "magnetic_order": "none"}, "notes_on_the_results": {"notes": ["By Löwdin's projections, Sb's p orbital along the axis of Vzz holds 1.27 electrons, and the two across it 1.09 each on average. These counts move charge from anions to cations, so they compare only between sites with like neighbours, and to about 0.03 electron. In our tests an imbalance of under 0.2 electron followed the gradient poorly.", "At Zr, a coarser mesh of k-points may change the gradient by up to a quarter, or by 0.04 × 10²¹ V/m² where it is small.", "Where the asymmetry is near 1, Vzz's sign and axis say little.", "The remaining notes are on the crystal's structure and ground state.", "The crystal lies 32 meV per atom above another structure of this formula, a measured one (COD 1540268) in space group Pnnm."]}, "run_times": {"this_property": ["r²SCAN single point with electric field gradients (6 atoms, 14×14×14 k-mesh): 5 s on 16 vCPUs (AMD EPYC).", "r²SCAN single point with electric field gradients (6 atoms, 11×11×11 k-mesh): 14 s on 4 vCPUs (AMD EPYC).", "r²SCAN single point (6 atoms, 576 k-points): 12 s on 4 vCPUs (AMD EPYC).", "Together these used 3.1 vCPU-minutes."]}}